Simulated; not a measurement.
{"formula": "Y2VO4(AsO4)", "space_group": "I-4m2", "property": "second-order optical susceptibility", "method": {"name": "r²SCAN perturbation theory to third order, for the electrons at low frequency with the ions held", "program": "The DFT code, with our own scripts for the figures over directions", "known_error": "In our tests on 17 crystals with gaps over 1.5 eV in r²SCAN, a main entry was typically 15% from the one measured with infrared light and at worst 3 times it, in NaNO₂, and small entries were far rougher."}, "notes": ["The response has local fields but no excitons, and keeps r²SCAN's own gap, which is about 3.8 eV on its k-mesh, though a mesh can miss the band edges.", "d is half of χ⁽²⁾, in Voigt's notation with x, y and z along a, b and c. Symmetry, and Kleinman's at low frequency, gives the entries that aren't listed, and all change sign in the inverted crystal.", "A powder's d is Kurtz and Perry's root mean square over orientations, which ignores phase matching. The largest d is a size, without its sign.", "Miller's ratio is the powder's d over the cube of the mean linear susceptibility.", "The remaining notes are on the crystal's structure and ground state.", "In our tests on thirteen oxides of pentavalent V, the gap in r²SCAN was from 13% narrower than the measured one to 30% wider, and more often wider."], "structure": {"cell": {"a": 7.099, "c": 6.291}, "sites": [["Y", "2a", 0, 0, 0], ["Y", "2c", 0, 0.5, 0.25], ["V", "2b", 0, 0, 0.5], ["As", "2d", 0, 0.5, 0.75], ["O", "8i", 0.1837, 0, 0.6747], ["O", "8i", 0.3187, 0, 0.0765]], "relaxed_in": "r²SCAN", "starting_structure": "a calculated one, made by putting other elements into a structure from the Materials Project or the Crystallography Open Database and relaxing it with the learned potential PET-OMat"}, "values": {"powder_d_pm_per_V": 0.88, "largest_d_with_pump_and_harmonic_polarised_alike_pm_per_V": 1.2, "light_polarised_for_that_d": "at θ = 55° from z and φ = 0° from x", "d_pm_per_V": {"d31": 1.04}, "refractive_indices_for_light_polarised": {"across c": 1.854, "along c": 2.014}, "miller_ratio_pm_per_V": 0.047}, "ground_state": {"method": "r²SCAN", "program": "dft", "energy_above_hull_meV_per_atom": 0, "magnetic_order": "none"}, "run_times": {"this_property": ["r²SCAN DFPT Raman tensors and χ⁽²⁾ with their ground state (12 atoms, 3×3×3 k-mesh, further k-points of its own for the field's response): 27 s on 16 vCPUs (AMD EPYC)."]}}